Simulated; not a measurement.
{"formula": "Pr6N3S4Br", "space_group": "Pnma", "property": "electric field gradients and quadrupole couplings", "method": {"name": "r²SCAN", "program": "our DFT code", "known_error": "In our tests on 74 crystals, 83 quadrupole couplings of various elements lay typically 10% from the measured ones, and within 25% four times in five, though small ones can be far off."}, "notes": ["The gradients are for atoms at rest. Vzz is the tensor's principal value of largest size. A coupling is the size of eQVzz/h, for the isotope's tabulated quadrupole moment Q (Stone, IAEA, INDC(NDS)-0833, 2021). A site's number counts its element's sites in the structure's order.", "Any hyperfine field from the 4f moments of Pr is left out.", "The remaining notes are on the crystal's structure and ground state.", "Pr is calculated as trivalent, with its 4f electrons held in the core, so their moment and levels are left out. Its PAW file is pslibrary's, regenerated with an added f projector that was set by agreement with VASP.", "The gap in r²SCAN is typically 20 to 30% too narrow, by our tests."], "caution": "Some of these results are doubtful; see the notes after them.", "structure": {"cell": {"a": 11.599, "b": 4.066, "c": 27.593}, "sites": [["Pr", "4c", 0.0581, 0.25, 0.078], ["Pr", "4c", 0.0615, 0.25, 0.8072], ["Pr", "4c", 0.0994, 0.25, 0.5356], ["Pr", "4c", 0.1251, 0.25, 0.2835], ["Pr", "4c", 0.2549, 0.25, 0.6711], ["Pr", "4c", 0.2515, 0.25, 0.9359], ["N", "4c", 0.3867, 0.25, 0.7379], ["N", "4c", 0.4014, 0.25, 0.9861], ["N", "4c", 0.4381, 0.25, 0.6254], ["S", "4c", 0.2935, 0.25, 0.1023], ["S", "4c", 0.3095, 0.25, 0.3622], ["S", "4c", 0.357, 0.25, 0.4942], ["S", "4c", 0.3646, 0.25, 0.2355], ["Br", "4c", 0.4613, 0.25, 0.8627]], "relaxed_in": "r²SCAN", "starting_structure": "a measured one from the Crystallography Open Database"}, "values": {"sites": {"Pr1": {"Vzz_1e21_V_per_m2": null}, "Pr2": {"Vzz_1e21_V_per_m2": null}, "Pr3": {"Vzz_1e21_V_per_m2": null}, "Pr4": {"Vzz_1e21_V_per_m2": null}, "Pr5": {"Vzz_1e21_V_per_m2": null}, "Pr6": {"Vzz_1e21_V_per_m2": null}, "N1": {"Vzz_1e21_V_per_m2": 0.94, "asymmetry": 0.79, "isotope": "14N", "quadrupole_coupling_size_MHz": 0.465, "highest_NQR_line_MHz": 0.441}, "N2": {"Vzz_1e21_V_per_m2": -1.79, "asymmetry": 0.43, "isotope": "14N", "quadrupole_coupling_size_MHz": 0.884, "highest_NQR_line_MHz": 0.759}, "N3": {"Vzz_1e21_V_per_m2": -1.72, "asymmetry": 0.24, "isotope": "14N", "quadrupole_coupling_size_MHz": 0.851, "highest_NQR_line_MHz": 0.689}, "S1": {"Vzz_1e21_V_per_m2": 2.46, "asymmetry": 0.68, "isotope": "33S", "quadrupole_coupling_size_MHz": 4.12, "highest_NQR_line_MHz": 2.21}, "S2": {"Vzz_1e21_V_per_m2": -1.36, "asymmetry": 0.69, "isotope": "33S", "quadrupole_coupling_size_MHz": 2.29, "highest_NQR_line_MHz": 1.23}, "S3": {"Vzz_1e21_V_per_m2": -0.66, "asymmetry": 0.67, "isotope": "33S", "quadrupole_coupling_size_MHz": 1.1, "highest_NQR_line_MHz": 0.591}, "S4": {"Vzz_1e21_V_per_m2": 3.31, "asymmetry": 0.36, "isotope": "33S", "quadrupole_coupling_size_MHz": 5.56, "highest_NQR_line_MHz": 2.84}, "Br": {"Vzz_1e21_V_per_m2": -4.14, "asymmetry": 0.89, "Vzz_axis": "along b", "isotope": "79Br", "quadrupole_coupling_size_MHz": 30.9, "highest_NQR_line_MHz": 17.4}}}, "ground_state": {"method": "r²SCAN", "program": "our DFT code", "energy_above_hull_meV_per_atom": 0, "magnetic_order_without_4f_moments": "none"}, "notes_on_the_results": {"notes": ["In 10²¹ V/m², Vzz comes out as +12.4 (asymmetry 0.79) at Pr1, +14.1 (asymmetry 0.96) at Pr2, +16.1 (asymmetry 0.06) at Pr3, −14.2 (asymmetry 0.66) at Pr4, −12.5 (asymmetry 0.66) at Pr5 and −15.9 (asymmetry 0.49) at Pr6. That isn't given as a value, since the 4f electrons are frozen as a round shell, which leaves out their own gradient.", "By Löwdin's projections, Br's p orbital along the axis of Vzz holds 1.84 electrons, and the two across it 1.79 each on average. These counts move charge from anions to cations, so they compare only between sites with like neighbours, and to about 0.03 electron. In our tests an imbalance of under 0.2 electron followed the gradient poorly.", "Where the asymmetry is near 1, Vzz's sign and axis say little."]}, "run_times": {"this_property": ["Our DFT code, r²SCAN single point with electric field gradients (56 atoms, 28 k-points): 39 s on 16 vCPUs (AMD EPYC).", "Our DFT code, r²SCAN single point (56 atoms, 28 k-points): 70 s on 16 vCPUs (AMD EPYC).", "Together these used 29 vCPU-minutes."]}}